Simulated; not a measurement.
{"formula": "Lu2SiO5", "space_group": "C2/c", "property": "refractive index and optical absorption", "method": {"name": "r²SCAN by independent particles, moved to HSE06's gap, without excitons, local fields, phonons or spin–orbit coupling", "program": "dft", "known_error": "In our tests on 54 crystals with direct gaps over 1.2 eV, it missed the refractive index measured below the gap by 3% on average, while Abbe numbers were about a quarter too high, and absorption near the edge was often only half the measured."}, "notes": ["r²SCAN puts lutetium's filled 4f level too high, so it may form the valence top here or mix into it, where a real crystal's doesn't.", "The onsets share the error of HSE06's gap. In our tests on 19 crystals other than halides to which it gave over 6 eV, HSE06 missed the measured gap, mostly an edge of absorption, by 0.65 eV on average, and was usually too narrow.", "The remaining notes are on the crystal's structure and ground state.", "The gap in r²SCAN is typically 20 to 30% too narrow, by our tests."], "structure": {"cell": {"a": 14.257, "b": 6.641, "c": 10.224, "beta": 122.17}, "sites": [["Lu", "8f", 0.0371, 0.2438, 0.4674], ["Lu", "8f", 0.1408, 0.1225, 0.8371], ["Si", "8f", 0.1823, 0.4077, 0.3067], ["O", "8f", 0.0178, 0.0969, 0.8977], ["O", "8f", 0.0888, 0.4919, 0.1368], ["O", "8f", 0.1203, 0.2108, 0.3249], ["O", "8f", 0.2018, 0.15, 0.6769], ["O", "8f", 0.202, 0.4282, 0.9367]], "relaxed_in": "r²SCAN", "starting_structure": "a measured one from the Crystallography Open Database"}, "values": {"refractive_index_at_long_wavelengths": 1.8, "electronic_permittivity": 3.25, "refractive_index_at_589_nm": 1.82, "refractive_index_at_589_nm_by_polarisation": {"along b": 1.81, "perpendicular to the bc plane": 1.82, "along c": 1.84}, "birefringence_at_long_wavelengths": 0.022, "birefringence_at_589_nm": 0.023, "abbe_number": 61, "onset_of_direct_absorption_at_1_per_μm_eV": 6.48, "onset_above_band_gap_eV": 0.23, "onset_of_direct_absorption_at_10_per_μm_eV": 7.63, "direct_absorption_at_589_nm_per_μm": 0, "efficiency_of_an_ideal_solar_cell_0.5_μm_thick_by_direct_absorption_percent": 0.0}, "measured": ["Measured: refractive index 1.82 (298 K, Ce-activated).", "Measured: refractive index 1.82 (mean index).", "Measured: refractive index 1.82."], "ground_state": {"method": "r²SCAN", "program": "dft", "energy_above_hull_meV_per_atom": 0, "magnetic_order": "none"}, "notes_on_the_results": {"notes": ["Every transition is moved up by 1.23 eV, which makes the least direct gap 6.25 eV, as in HSE06. That is also its band gap.", "The transition across r²SCAN's least direct gap, at Γ, is allowed: its Kane energy 2|p|²/m is 1.0 eV, as a mean over polarisations.", "Some polarisation reaches 1 per μm at 6.28 eV, and at 6.69 eV all of them do, a spread of 0.40 eV.", "Up to 13 eV, the mean ε₂, smoothed, has a peak of 4.4 at 10.1 eV.", "The remaining notes are on the crystal's structure and ground state.", "An estimate puts this formula's other structure higher. It rests on a stored DFT result in the DFT code's r²SCAN."]}, "run_times": {"this_property": ["HSE06 single point (32 atoms, 16 k-points): 4.0 min on 16 vCPUs (AMD EPYC).", "r²SCAN single point with independent-particle optics, 2 runs (32 atoms, 45 k-points): 31 s (1 k-point for the optics, 98 empty bands) and 10 min (131 empty bands) on 16 vCPUs.", "Together these used 3.9 vCPU-hours."]}}